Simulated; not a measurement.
{"formula": "SrMg3GeN4", "space_group": "I4_1/a", "property": "band gap under pressure", "method": {"name": "r²SCAN, from cells of slightly less and more volume with the shape and atoms relaxed, at 0 K", "program": "dft", "known_error": "In our tests of r²SCAN on nine mostly stiff crystals without moments, the gap's dE/d ln V was on average 1.0 eV from the measured one and its dE/dP 7 meV per GPa, though a soft crystal's error per GPa can be many times that."}, "notes": ["The remaining notes are on the crystal's structure and ground state.", "The gap in r²SCAN is typically 20 to 30% too narrow, by our tests."], "values": {"gap_slope_with_pressure_meV_per_GPa": 51.8, "gap_slope_with_log_volume_eV": -6.26, "least_direct_gap_slope_with_log_volume_eV": -5.74, "hydrostatic_bulk_modulus_GPa": 121}, "structure": {"origin_choice": 2, "cell": {"a": 11.748, "c": 13.62}, "sites": [["Sr", "16f", 0.2417, 0.0061, 0.3192], ["Mg", "16f", 0.0108, 0.3975, 0.8177], ["Mg", "16f", 0.0225, 0.4096, 0.5605], ["Mg", "16f", 0.0257, 0.4066, 0.0625], ["Ge", "16f", 0.0314, 0.4221, 0.3083], ["N", "16f", 0.056, 0.091, 0.4238], ["N", "16f", 0.0615, 0.0777, 0.1955], ["N", "16f", 0.0793, 0.0771, 0.6856], ["N", "16f", 0.087, 0.0839, 0.945]], "relaxed_in": "r²SCAN", "starting_structure": "a guess, made by putting other elements into another crystal's structure, and relaxing or resizing it with learned potentials"}, "ground_state": {"method": "r²SCAN", "program": "dft", "energy_above_hull_meV_per_atom": 0, "band_gap_eV": 2.79, "magnetic_order": "none"}, "notes_on_the_results": {"notes": ["With 2% less and more volume (steps of 0.02 in ln V), and the shape and atoms relaxed, the pressure changes by +2.52 and −2.32 GPa, which is a bulk modulus of 121 GPa. Each 1% of volume changes a by 0.34% and c by 0.31%.", "The r²SCAN gap changes by +125 meV when squeezed and by −125 meV when stretched, so dE/d ln V is −6.26 eV and dE/dP is 51.8 meV per GPa.", "The least direct gap changes by +114 meV when squeezed and by −115 meV when stretched, so its dE/d ln V is −5.74 eV and its dE/dP is 47.5 meV per GPa."]}, "run_times": {"this_property": ["r²SCAN relaxation in a fixed cell, 5 runs (72 atoms, 4×4×4 k-mesh): from 38 s (4 steps) to 2.2 min (5 steps) on 16 vCPUs, summing to 6.1 min.", "r²SCAN single point with band energies, 3 runs (72 atoms, 16 k-points, bands at 30 k-points): 19 to 44 s each on 16 vCPUs, summing to 1.7 min.", "Together these used 2.1 vCPU-hours."]}}